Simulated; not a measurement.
{"formula": "CaInNbO5", "space_group": "C2/c", "property": "electric field gradients and quadrupole couplings", "method": {"name": "r²SCAN", "program": "dft", "known_error": "In our tests on 74 crystals, 83 quadrupole couplings of various elements lay typically 10% from the measured ones, and within 25% four times in five, though small ones can be far off."}, "notes": ["The gradients are for atoms at rest. Vzz is the tensor's principal value of largest size. A coupling is the size of eQVzz/h, for the isotope's tabulated quadrupole moment Q (Stone, IAEA, INDC(NDS)-0833, 2021). A site's number counts its element's sites in the structure's order.", "Spin–orbit coupling is left out, which can move the gradients at and beside In. In our tests it moved some heavy elements' by next to nothing, and Bi's in Bi₂Se₃ by over half.", "The remaining notes are on the crystal's structure and ground state.", "In a wide-gap oxide of Ti, V, Nb, Ta, Mo or W, the gap in r²SCAN is typically 0 to 15% below the measured edge of absorption, by our tests."], "caution": "Some of these results are doubtful; see the notes after them.", "values": {"sites": {"Ca": {"Vzz_1e21_V_per_m2": 5.02, "asymmetry": 0.4, "isotope": "43Ca", "quadrupole_coupling_size_MHz": 4.95, "highest_NQR_line_MHz": 1.04}, "In": {"Vzz_1e21_V_per_m2": 8.06, "asymmetry": 0.48, "Vzz_axis": "at 88° to its shortest bond (to O)", "isotope": "115In", "quadrupole_coupling_size_MHz": 151, "highest_NQR_line_MHz": 24.6}, "Nb": {"Vzz_1e21_V_per_m2": 6.18, "asymmetry": 0.93, "isotope": "93Nb", "quadrupole_coupling_size_MHz": 47.8, "highest_NQR_line_MHz": 7.38}, "O1": {"Vzz_1e21_V_per_m2": -2.87, "asymmetry": 0.17, "isotope": "17O", "quadrupole_coupling_size_MHz": 1.78, "highest_NQR_line_MHz": 0.53}, "O2": {"Vzz_1e21_V_per_m2": 5.97, "asymmetry": 0.06, "isotope": "17O", "quadrupole_coupling_size_MHz": 3.69, "highest_NQR_line_MHz": 1.11}, "O3": {"Vzz_1e21_V_per_m2": 5.19, "asymmetry": 0.06, "isotope": "17O", "quadrupole_coupling_size_MHz": 3.21, "highest_NQR_line_MHz": 0.964}}}, "structure": {"cell": {"a": 7.721, "b": 9.15, "c": 7.783, "beta": 118.81}, "sites": [["Ca", "4e", 0, 0.3047, 0.25], ["In", "4e", 0, 0.663, 0.25], ["Nb", "4a", 0, 0, 0], ["O", "4e", 0, 0.0415, 0.25], ["O", "8f", 0.0144, 0.2178, 0.5366], ["O", "8f", 0.2092, 0.498, 0.8632]], "relaxed_in": "r²SCAN", "starting_structure": "a guess, made by putting other elements into a known structure and scaling its cell"}, "ground_state": {"method": "r²SCAN", "program": "dft", "energy_above_hull_meV_per_atom": 144, "magnetic_order": "none"}, "notes_on_the_results": {"notes": ["By Löwdin's projections, In's p orbital along the axis of Vzz holds 0.37 electrons, and the two across it 0.40 each on average. These counts move charge from anions to cations, so they compare only between sites with like neighbours, and to about 0.03 electron. In our tests an imbalance of under 0.2 electron followed the gradient poorly.", "Where the asymmetry is near 1, Vzz's sign and axis say little.", "The remaining notes are on the crystal's structure and ground state.", "The crystal's relaxation moved far from the starting structure."]}, "run_times": {"this_property": ["r²SCAN single point with electric field gradients (16 atoms, 160 k-points): 9 s on 16 vCPUs (AMD EPYC).", "r²SCAN single point (16 atoms, 160 k-points): 11 s on 16 vCPUs (AMD EPYC).", "Together these used 5.3 vCPU-minutes."]}}